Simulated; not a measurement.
{"formula": "BaPbF6", "space_group": "R-3", "property": "effective masses", "method": {"name": "r²SCAN without spin–orbit coupling or phonons, as the bare bands' conductivity masses, averaged over each edge's carriers at 300 K", "program": "The DFT code and BoltzTraP2 26.3.1", "known_error": "We have no test on bands as narrow as its holes', whose masses depend strongly on the functional, and whose real carriers often hop as small polarons, while in our tests the electrons' masses of 12 semiconductors were 8% off HSE06's."}, "notes": ["A carrier's mass is the harmonic mean over directions.", "The distance to the next band is the least at one k-point, among the states within 0.1 eV of the edge.", "Coordinates of k are in the reciprocal axes of the conventional cell.", "The remaining notes are on the crystal's structure and ground state.", "The gap of a halide in r²SCAN is typically 25 to 35% too narrow, by our tests."], "values": {"electron_mass_mₑ": 0.85, "electron_masses_by_direction_mₑ": {"in the ab plane": 0.88, "along c": 0.8}, "electron_density_of_states_mass_mₑ": 0.82, "effective_density_of_conduction_states_at_300_K_per_cm3": 1.9e+19, "conduction_bottom_at": "Γ", "distance_to_the_next_conduction_band_eV": "over 5", "hole_mass_mₑ": 9.8, "hole_masses_by_direction_mₑ": {"in the ab plane": 7.3, "along c": 34}, "hole_density_of_states_mass_mₑ": 31, "effective_density_of_valence_states_at_300_K_per_cm3": 4.2e+21, "valence_top_at": "near k = (0.17, 0.11, 0.82)", "distance_to_the_next_valence_band_eV": 0.0}, "structure": {"cell": {"a": 7.449, "c": 7.517}, "sites": [["Ba", "3a", 0, 0, 0], ["Pb", "3b", 0, 0, 0.5], ["F", "18f", 0.059, 0.2379, 0.6768]], "relaxed_in": "r²SCAN", "starting_structure": "a calculated one from the Materials Cloud three-dimensional crystals database, as copied in the data set Massive Atomic Diversity"}, "ground_state": {"method": "r²SCAN", "program": "dft", "energy_above_hull_meV_per_atom": 0, "magnetic_order": "none"}, "notes_on_the_results": {"notes": ["Electrons, whose edge lies at Γ: 0.88 mₑ in the ab plane and 0.80 along c, with a harmonic mean of 0.85. Their density-of-states mass, with all bands and valleys, is 0.82 mₑ. At the edge's own wavevector, the next band lies 6.67 eV higher. Among the states within 0.1 eV of the edge, that vertical distance falls to about 6.43 eV."]}, "run_times": {"this_property": ["r²SCAN single point with band energies, 2 runs (8 atoms, 81 k-points): 6 s (bands at 1 k-point) and 11 s (bands at 96 k-points) on 4 vCPUs (AMD EPYC).", "r²SCAN single point with band energies, 4 runs (8 atoms, 81 k-points): from 8 s (bands at 302 k-points) to 10 s (bands at 320 k-points) on 16 vCPUs (AMD EPYC), summing to 37 s.", "BoltzTraP2, band interpolation and Boltzmann transport (8 atoms, 7 bands, 625 irreducible k-points): 10 s on 4 vCPUs (Intel Xeon).", "Together these used 12 vCPU-minutes."]}}